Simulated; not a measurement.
{"formula": "Ti2VRh5", "space_group": "Pbam", "property": "magnetic ground state among collinear orders", "method": {"name": "r²SCAN", "program": "dft", "known_error": "On metals of V to Ni other than oxides and halides in our tests, it told rightly whether a magnet has a net moment or is an antiferromagnet in 82 of 96, made strong magnets' net moments 14% too large on average, and gave moments to 13 of 22 that have no magnetic order. Its competing phases and elements may have used any of our builds. Put on one zero, their energies agreed within 0.13 meV per atom in nine of ten, but about one magnetic run in fifty ended in another state."}, "structure": {"cell": {"a": 5.346, "b": 10.404, "c": 4.05}, "sites": [["Ti", "4g", 0.1651, 0.356, 0], ["V", "2b", 0, 0, 0.5], ["Rh", "2d", 0, 0.5, 0.5], ["Rh", "4g", 0.1858, 0.1044, 0], ["Rh", "4h", 0.0926, 0.7658, 0.5]], "relaxed_in": "r²SCAN", "starting_structure": "a calculated one from the Alexandria database"}, "values": {"magnetic_order": "none", "kind_of_order_is_decided_in_this_method": true, "net_moment_μB_per_formula_unit": 0.0}, "ground_state": {"method": "r²SCAN", "program": "dft", "energy_above_hull_meV_per_atom": 0}, "notes_on_the_results": {"notes": ["Weak moments appear on a coarse mesh of k-points, but not on the finest."]}}